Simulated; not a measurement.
{"formula": "Ca3Pt2Si4", "space_group": "C2/m", "property": "optical response and colour of a metal", "method": {"name": "r²SCAN", "program": "dft", "known_error": "In our tests on 21 metals, its reflectance near 633 nm missed the measured one by 4 percentage points in the median, but by 19 to 28 in copper, TiN and AuAl₂, and in an earlier test by 38 in VN."}, "notes": ["The spectrum is that of independent particles, without local fields or spin–orbit coupling. The free electrons' damping isn't calculated, but taken as 0.1 eV. The transitions between bands are smeared by 0.1 eV, and their lifetimes, which would smooth peaks and dips, are left out.", "A reflectance is a flat surface's at normal incidence, and the colour is that of its mirror reflection in daylight. They and ε are means over polarisations. The film is free-standing and has that mean ε, and the sunlight is AM1.5G. The sphere is far smaller than the wavelength, and a value for a range is a mean over photon energy. The dip is the lowest clear local minimum from 390 to 750 nm, and its place is only rough.", "The lowest plasmon is taken as the first energy at which ε₁ rises through zero with an ε₂ under 2, or under 5 if that zero is sharp. The strongest peak of energy loss can lie far higher. Over 8 eV ε₁ often grazes zero, so the plasmon can be many eV wide, and another zero could have counted. Its energy hasn't been tested against measurement."], "structure": {"cell": {"a": 11.471, "b": 3.909, "c": 8.521, "beta": 97.9}, "sites": [["Ca", "2a", 0, 0, 0], ["Ca", "4i", 0.3318, 0, 0.3361], ["Pt", "4i", 0.3901, 0, 0.7234], ["Si", "4i", 0.0516, 0, 0.3899], ["Si", "4i", 0.2804, 0, 0.9388]], "relaxed_in": "r²SCAN", "starting_structure": "a calculated one from the Alexandria database"}, "values": {"unscreened_plasma_energy_of_free_electrons_eV": 4.11, "least_unscreened_plasma_energy_over_polarisations_eV": 1.44, "polarisation_of_plasmon_and_onset": "in the direction in which the crystal conducts best", "lowest_plasmon_eV": 14.59, "interband_onset_eV": null, "reflectance_percent": {"450 nm": 37, "550 nm": 47, "633 nm": 45, "650 nm": 45}, "permittivity_at_633_nm": {"ε1": 1.0, "ε2": 13}, "dip_in_reflectance": {"wavelength_nm": 440, "reflectance_percent": 36}, "interband_ε2": {"0.5 eV": 22, "0.75 eV": 25, "1 eV": 22, "1.25 eV": 12, "1.5 eV": 10, "2 eV": 13, "3 eV": 8.6, "5 eV": 6.4}, "colour_CIELAB": {"L*": 74, "a*": -6, "b*": 8, "C*": 10}, "sunlight_absorbed_by_an_opaque_piece_percent": 51, "daylight_through_a_10_nm_film_percent": 37, "width_of_hyperbolic_range_eV": 0.79, "absorption_of_a_small_sphere_in_water_um2_per_um3": {"400 to 700 nm": 18, "700 to 1350 nm": 6.3}, "mean_interband_ε2_from_800_to_2500_nm": 18}, "ground_state": {"method": "r²SCAN", "program": "dft", "energy_above_hull_meV_per_atom": 10, "magnetic_order": "none"}, "notes_on_the_results": {"notes": ["The free electrons' plasma energy is 4.11 eV (5.8 along b, 3.8 at 30° from c and 1.4 at 38° from a). The plasmon is given for light polarised in the direction in which the crystal conducts best. That polarisation's ε₁ first rises through zero at 2.72 eV, but with an ε₂ of 6.6 that is too damped to count as a plasmon. The lowest zero that is sharp, or has little loss, is the plasmon at 14.59 eV.", "Up to 8 eV, the mean ε₂ of the transitions between bands has local peaks of 14 at 1.9 eV and 11 at 3.8 eV. For light polarised in the direction in which the crystal conducts best, the ε₂ of the transitions between bands is already over 1 at 0.3 eV, the lowest energy that is looked at, so no onset is given. A clear window, in which it stays under 1 just above the plasmon, is looked for only where the plasmon lies under 5 eV.", "At 633 nm, by axis, ε is −4.2 + 19i along b, −0.25 + 15i at 29° from c and 7.6 + 6.0i at 37° from a. Depending on the polarisation, the reflectance runs from 29 to 58%, a contrast of 29 points.", "The absorption of a small sphere of it in water has no strong, clear peak between 0.5 and 5 eV, but rises to 71 μm² per μm³ by 5 eV. The sphere's plasmon needs ε₁ near −3.5 and a small ε₂.", "From 0.51 eV to 1.30 eV the crystal is hyperbolic: ε₁ is negative for one polarisation and positive for another, and in both larger in size than ε₂. The loss matters least at 0.58 eV, where ε is −80 + 42i along b and 5.7 + 2.9i at 38° from a. Its lower end is set by the positive ε₁, and just beyond it ε is 3.1 + 3.5i at 37° from a. Its upper end is set by the negative ε₁, and just beyond it ε is −11 + 11i along b."]}, "run_times": {"this_property": ["r²SCAN single point with independent-particle optics (9 atoms, 400 k-points, 123 bands, k·p interpolation between the k-points): 42 s on 16 vCPUs (AMD EPYC)."]}}